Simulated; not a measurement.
{"formula": "Sc4Co2NiGa", "space_group": "R-3m", "property": "optical response and colour of a metal", "method": {"name": "r²SCAN", "program": "dft", "known_error": "In our tests on 21 metals, its reflectance near 633 nm missed the measured one by 4 percentage points in the median, but by 19 to 28 in copper, TiN and AuAl₂, and in an earlier test by 38 in VN."}, "notes": ["The spectrum is that of independent particles, without local fields or spin–orbit coupling. The free electrons' damping isn't calculated, but taken as 0.1 eV. The transitions between bands are smeared by 0.1 eV, and their lifetimes, which would smooth peaks and dips, are left out.", "A reflectance is a flat surface's at normal incidence, and the colour is that of its mirror reflection in daylight. They and ε are means over polarisations. The film is free-standing and has that mean ε, and the sunlight is AM1.5G. The sphere is far smaller than the wavelength, and a value for a range is a mean over photon energy. The dip is the lowest clear local minimum from 390 to 750 nm, and its place is only rough.", "These are the figures of the magnetic order that is given, and can change much with that order. The plasma energy and colour can be far off if the moments are false.", "The lowest plasmon is taken as the first energy at which ε₁ rises through zero with an ε₂ under 2, or under 5 if that zero is sharp. The strongest peak of energy loss can lie far higher. Over 8 eV ε₁ often grazes zero, so the plasmon can be many eV wide, and another zero could have counted. Its energy hasn't been tested against measurement.", "The remaining notes are on the crystal's structure and ground state.", "r²SCAN puts the magnetic metals Cr, Fe and Co too low in energy beside many of their compounds, so one that has been made can seem unstable, most of all where that element is among its competing phases.", "r²SCAN can give a metal moments that are too large, or that the real one lacks, and can choose the wrong order."], "structure": {"cell": {"a": 4.537, "c": 22.268}, "sites": [["Sc", "6c", 0, 0, 0.1215], ["Sc", "6c", 0, 0, 0.3723], ["Co", "6c", 0, 0, 0.2485], ["Ni", "3a", 0, 0, 0], ["Ga", "3b", 0, 0, 0.5]], "relaxed_in": "r²SCAN", "starting_structure": "a calculated one from the Alexandria database"}, "values": {"unscreened_plasma_energy_of_free_electrons_eV": 3.59, "least_unscreened_plasma_energy_over_polarisations_eV": 3.38, "polarisation_of_plasmon_and_onset": "none, as they are those of the mean ε", "lowest_plasmon_eV": 13.84, "interband_onset_eV": null, "reflectance_percent": {"450 nm": 42, "550 nm": 46, "633 nm": 45, "650 nm": 44}, "permittivity_at_633_nm": {"ε1": 4.8, "ε2": 15}, "dip_in_reflectance": {"wavelength_nm": 400, "reflectance_percent": 42}, "interband_ε2": {"0.5 eV": 48, "0.75 eV": 45, "1 eV": 28, "1.25 eV": 21, "1.5 eV": 17, "2 eV": 15, "3 eV": 13, "5 eV": 9.3}, "colour_CIELAB": {"L*": 73, "a*": -1, "b*": 3, "C*": 3}, "sunlight_absorbed_by_an_opaque_piece_percent": 48, "daylight_through_a_10_nm_film_percent": 30, "width_of_hyperbolic_range_eV": 0.0, "absorption_of_a_small_sphere_in_water_um2_per_um3": {"400 to 700 nm": 15, "700 to 1350 nm": 7.5}, "mean_interband_ε2_from_800_to_2500_nm": 32}, "ground_state": {"method": "r²SCAN", "program": "dft", "energy_above_hull_meV_per_atom": 18, "magnetic_order": "ferromagnetic"}, "notes_on_the_results": {"notes": ["The free electrons' plasma energy is 3.59 eV (3.7 across c and 3.4 along c). The mean ε₁ first rises through zero at 1.64 eV, but with an ε₂ of 14 that is too damped to count as a plasmon. The lowest zero that is sharp, or has little loss, is the plasmon at 13.84 eV.", "Up to 8 eV, the mean ε₂ of the transitions between bands has a local peak of 53 at 0.6 eV. It is already over 1 at 0.3 eV, the lowest energy that is looked at, so no onset is given. A clear window, in which it stays under 1 just above the plasmon, is looked for only where the plasmon lies under 5 eV.", "The absorption of a small sphere of it in water has no strong, clear peak between 0.5 and 5 eV, but rises to 57 μm² per μm³ by 5 eV. The sphere's plasmon needs ε₁ near −3.5 and a small ε₂.", "From 0.45 eV to 1.04 eV, ε₁ is negative for one polarisation and positive for another, and that is the widest of several such stretches. But to count as hyperbolic it has to be larger in size than ε₂ in both, and no such range is 0.05 eV wide. Within that stretch it comes nearest at 0.59 eV, where ε is −9.9 + 63i across c and 7.6 + 49i along c."]}, "run_times": {"this_property": ["r²SCAN single point with independent-particle optics (8 atoms, 864 k-points, 131 bands, k·p interpolation between the k-points, spin-polarised): 71 s on 16 vCPUs (AMD EPYC)."]}}